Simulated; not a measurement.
{"formula": "Na14Al4O13", "space_group": "P2_1/c", "property": "refractive index and optical absorption", "method": {"name": "r²SCAN by independent particles, moved to HSE06's gap, without excitons, local fields, phonons or spin–orbit coupling", "program": "dft", "known_error": "In our tests on 54 crystals with direct gaps over 1.2 eV, it missed the refractive index measured below the gap by 3% on average, while Abbe numbers were about a quarter too high, and absorption near the edge was often only half the measured."}, "notes": ["The remaining notes are on the crystal's structure and ground state.", "The gap in r²SCAN is typically 20 to 30% too narrow, by our tests."], "structure": {"cell": {"a": 5.926, "b": 27.034, "c": 5.93, "beta": 119.61}, "sites": [["Na", "4e", 0.2154, 0.2243, 0.4406], ["Na", "4e", 0.209, 0.7182, 0.9495], ["Na", "4e", 0.2185, 0.1123, 0.464], ["Na", "4e", 0.2328, 0.0003, 0.4646], ["Na", "4e", 0.2501, 0.6111, 0.9639], ["Na", "4e", 0.3492, 0.0539, 0.9983], ["Na", "4e", 0.3677, 0.6604, 0.5057], ["Al", "4e", 0.1561, 0.1652, 0.0009], ["Al", "4e", 0.1649, 0.555, 0.4995], ["O", "2a", 0, 0, 0], ["O", "4e", 0.0284, 0.1049, 1.0002], ["O", "4e", 0.0625, 0.7103, 0.5069], ["O", "4e", 0.1809, 0.1702, 0.7183], ["O", "4e", 0.1822, 0.5568, 0.2145], ["O", "4e", 0.4556, 0.1707, 0.2885], ["O", "4e", 0.4648, 0.557, 0.7846]], "relaxed_in": "r²SCAN", "starting_structure": "a measured one from the Crystallography Open Database"}, "values": {"refractive_index_at_long_wavelengths": 1.56, "electronic_permittivity": 2.43, "refractive_index_at_589_nm": 1.58, "refractive_index_at_589_nm_by_polarisation": {"at 21° from a": 1.57, "at 51° from c": 1.58, "along b": 1.59}, "birefringence_at_long_wavelengths": 0.016, "birefringence_at_589_nm": 0.018, "abbe_number": 33, "onset_of_direct_absorption_at_1_per_μm_eV": 4.45, "onset_above_band_gap_eV": 0.31, "onset_of_direct_absorption_at_10_per_μm_eV": 5.22, "direct_absorption_at_589_nm_per_μm": 0, "efficiency_of_an_ideal_solar_cell_0.5_μm_thick_by_direct_absorption_percent": 0.0}, "ground_state": {"method": "r²SCAN", "program": "dft", "energy_above_hull_meV_per_atom": 0, "magnetic_order": "none"}, "notes_on_the_results": {"notes": ["Every transition is moved up by 0.96 eV, which makes the least direct gap 4.21 eV, as in HSE06. The band gap in HSE06 is 4.14 eV, and without phonons nothing is absorbed between the two.", "The transition across r²SCAN's least direct gap, at Γ, is weak: its Kane energy 2|p|²/m is 0.14 eV, as a mean over polarisations. That is summed over the 2 transitions within about 0.03 eV of the lowest. The first transition at that point whose mean Kane energy is 1 eV or more lies 0.53 eV higher.", "Some polarisation reaches 1 per μm at 4.42 eV, and at 4.59 eV all of them do, a spread of 0.17 eV. The first polarisation lies at 17° from c and the last along a, 76° apart.", "Up to 11 eV, the mean ε₂, smoothed by 0.1 eV, has a peak of 1.8 at 9.1 eV.", "The onsets share the error of HSE06's gap. In our tests on crystals other than halides to which it gave 4 to 6 eV, HSE06 missed 14 measured band gaps by 0.4 eV on average, nearly always too narrow, and 28 edges of absorption by as much, either way."]}, "run_times": {"this_property": ["HSE06 single point with band energies (62 atoms, 9 k-points, bands at 8 k-points): 40 s on 32 vCPUs (AMD EPYC).", "r²SCAN single point with independent-particle optics (62 atoms, 25 k-points, 395 bands, k·p interpolation between the k-points): 98 s on 16 vCPUs (AMD EPYC).", "r²SCAN single point with independent-particle optics (62 atoms, 25 k-points, 1 k-point for the optics, 95 empty bands): 41 s on 16 vCPUs (AMD EPYC).", "Together these used 58 vCPU-minutes."]}}